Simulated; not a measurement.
{"formula": "C15H15MnN4O5", "space_group": "P-1", "property": "electric field gradients and quadrupole couplings", "method": {"name": "r²SCAN+rVV10", "program": "dft", "known_error": "In our tests on 74 crystals, 83 quadrupole couplings of various elements lay typically 10% from the measured ones, and within 25% four times in five, though small ones can be far off."}, "notes": ["The gradients are for atoms at rest. Vzz is the tensor's principal value of largest size. A coupling is the size of eQVzz/h, for the isotope's tabulated quadrupole moment Q (Stone, IAEA, INDC(NDS)-0833, 2021). A site's number counts its element's sites in the structure's order.", "Our tests had no ²H, and no ¹⁴N in a molecule. Where water or a CH₃, NH₃ or NH₄ group turns, a measured coupling is an average, and can be far smaller.", "The remaining notes are on the crystal's structure and ground state.", "In a crystal of molecules, the gap in r²SCAN+rVV10 was typically 35 to 45% narrower than by G₀W₀ in our tests."], "caution": "Some of these results are doubtful; see the notes after them.", "values": {"sites": {"Mn": {"Vzz_1e21_V_per_m2": 3.3, "asymmetry": 0.3, "Vzz_axis": "at 48° to its shortest bond (to C)", "isotope": "55Mn", "quadrupole_coupling_size_MHz": 26.3, "highest_NQR_line_MHz": 7.77}, "C1": {"Vzz_1e21_V_per_m2": -3.52, "asymmetry": 0.9}, "C2": {"Vzz_1e21_V_per_m2": 1.22, "asymmetry": 0.47}, "C3": {"Vzz_1e21_V_per_m2": -2.76, "asymmetry": 0.17}, "C4": {"Vzz_1e21_V_per_m2": 3.06, "asymmetry": 0.34}, "C5": {"Vzz_1e21_V_per_m2": -6.45, "asymmetry": 0.05}, "C6": {"Vzz_1e21_V_per_m2": -6.61, "asymmetry": 0.06}, "C7": {"Vzz_1e21_V_per_m2": -2.36, "asymmetry": 0.71}, "C8": {"Vzz_1e21_V_per_m2": 1.17, "asymmetry": 0.28}, "C9": {"Vzz_1e21_V_per_m2": 1.12, "asymmetry": 0.38}, "C10": {"Vzz_1e21_V_per_m2": -2.82, "asymmetry": 0.1}, "C11": {"Vzz_1e21_V_per_m2": -2.16, "asymmetry": 0.69}, "C12": {"Vzz_1e21_V_per_m2": 1.12, "asymmetry": 0.38}, "C13": {"Vzz_1e21_V_per_m2": 1.12, "asymmetry": 0.76}, "C14": {"Vzz_1e21_V_per_m2": 0.98, "asymmetry": 0.34}, "C15": {"Vzz_1e21_V_per_m2": -6.59, "asymmetry": 0.04}, "O1": {"Vzz_1e21_V_per_m2": -14.4, "asymmetry": 0.21, "isotope": "17O", "quadrupole_coupling_size_MHz": 8.88, "highest_NQR_line_MHz": 2.64}, "O2": {"Vzz_1e21_V_per_m2": 0.72, "asymmetry": 0.52, "isotope": "17O", "quadrupole_coupling_size_MHz": 0.446, "highest_NQR_line_MHz": 0.128}, "O3": {"Vzz_1e21_V_per_m2": 0.72, "asymmetry": 0.72, "isotope": "17O", "quadrupole_coupling_size_MHz": 0.446, "highest_NQR_line_MHz": 0.123}, "O4": {"Vzz_1e21_V_per_m2": 10.5, "asymmetry": 0.73, "isotope": "17O", "quadrupole_coupling_size_MHz": 6.51, "highest_NQR_line_MHz": 1.8}, "O5": {"Vzz_1e21_V_per_m2": -0.58, "asymmetry": 0.73, "isotope": "17O", "quadrupole_coupling_size_MHz": 0.362, "highest_NQR_line_MHz": 0.1}, "N1": {"Vzz_1e21_V_per_m2": 8.03, "asymmetry": 0.14, "isotope": "14N", "quadrupole_coupling_size_MHz": 3.97, "highest_NQR_line_MHz": 3.12}, "N2": {"Vzz_1e21_V_per_m2": -8.53, "asymmetry": 0.45, "isotope": "14N", "quadrupole_coupling_size_MHz": 4.21, "highest_NQR_line_MHz": 3.63}, "N3": {"Vzz_1e21_V_per_m2": -8.21, "asymmetry": 0.48, "isotope": "14N", "quadrupole_coupling_size_MHz": 4.06, "highest_NQR_line_MHz": 3.52}, "N4": {"Vzz_1e21_V_per_m2": 8.02, "asymmetry": 0.22, "isotope": "14N", "quadrupole_coupling_size_MHz": 3.97, "highest_NQR_line_MHz": 3.19}, "H1": {"Vzz_1e21_V_per_m2": 2.46, "asymmetry": 0.07, "isotope": "2H", "quadrupole_coupling_size_MHz": 0.17, "highest_NQR_line_MHz": 0.131}, "H2": {"Vzz_1e21_V_per_m2": 2.81, "asymmetry": 0.04, "isotope": "2H", "quadrupole_coupling_size_MHz": 0.195, "highest_NQR_line_MHz": 0.148}, "H3": {"Vzz_1e21_V_per_m2": 2.73, "asymmetry": 0.04, "isotope": "2H", "quadrupole_coupling_size_MHz": 0.189, "highest_NQR_line_MHz": 0.144}, "H4": {"Vzz_1e21_V_per_m2": 2.82, "asymmetry": 0.04, "isotope": "2H", "quadrupole_coupling_size_MHz": 0.195, "highest_NQR_line_MHz": 0.148}, "H5": {"Vzz_1e21_V_per_m2": 2.88, "asymmetry": 0.04, "isotope": "2H", "quadrupole_coupling_size_MHz": 0.199, "highest_NQR_line_MHz": 0.151}, "H6": {"Vzz_1e21_V_per_m2": 2.65, "asymmetry": 0.01, "isotope": "2H", "quadrupole_coupling_size_MHz": 0.183, "highest_NQR_line_MHz": 0.138}, "H7": {"Vzz_1e21_V_per_m2": 2.95, "asymmetry": 0.07, "isotope": "2H", "quadrupole_coupling_size_MHz": 0.204, "highest_NQR_line_MHz": 0.157}, "H8": {"Vzz_1e21_V_per_m2": 2.83, "asymmetry": 0.05, "isotope": "2H", "quadrupole_coupling_size_MHz": 0.196, "highest_NQR_line_MHz": 0.149}, "H9": {"Vzz_1e21_V_per_m2": 2.81, "asymmetry": 0.05, "isotope": "2H", "quadrupole_coupling_size_MHz": 0.194, "highest_NQR_line_MHz": 0.148}, "H10": {"Vzz_1e21_V_per_m2": 2.77, "asymmetry": 0.03, "isotope": "2H", "quadrupole_coupling_size_MHz": 0.192, "highest_NQR_line_MHz": 0.145}, "H11": {"Vzz_1e21_V_per_m2": 2.78, "asymmetry": 0.04, "isotope": "2H", "quadrupole_coupling_size_MHz": 0.192, "highest_NQR_line_MHz": 0.146}, "H12": {"Vzz_1e21_V_per_m2": 2.98, "asymmetry": 0.07, "isotope": "2H", "quadrupole_coupling_size_MHz": 0.206, "highest_NQR_line_MHz": 0.158}, "H13": {"Vzz_1e21_V_per_m2": 2.81, "asymmetry": 0.03, "isotope": "2H", "quadrupole_coupling_size_MHz": 0.194, "highest_NQR_line_MHz": 0.147}, "H14": {"Vzz_1e21_V_per_m2": 2.65, "asymmetry": 0.03, "isotope": "2H", "quadrupole_coupling_size_MHz": 0.183, "highest_NQR_line_MHz": 0.139}, "H15": {"Vzz_1e21_V_per_m2": 2.79, "asymmetry": 0.03, "isotope": "2H", "quadrupole_coupling_size_MHz": 0.193, "highest_NQR_line_MHz": 0.146}}}, "structure": {"cell": {"a": 8.017, "b": 10.202, "c": 10.596, "alpha": 103.88, "beta": 111.47, "gamma": 92.39}, "sites": [["Mn", "2i", 0.2116, 0.1582, 0.2842], ["C", "2i", 0.0226, 0.3866, 0.1692], ["C", "2i", 0.0423, 0.6759, 0.3527], ["C", "2i", 0.1392, 0.5668, 0.4048], ["C", "2i", 0.1475, 0.3315, 0.0918], ["C", "2i", 0.1868, 0.1059, 0.4243], ["C", "2i", 0.1866, 0.9838, 0.1889], ["C", "2i", 0.2122, 0.9142, 0.8337], ["C", "2i", 0.2132, 0.0524, 0.8115], ["C", "2i", 0.2543, 0.5645, 0.5382], ["C", "2i", 0.2966, 0.7269, 0.8991], ["C", "2i", 0.3106, 0.4353, 0.5247], ["C", "2i", 0.3627, 0.8497, 0.8897], ["C", "2i", 0.3922, 0.62, 0.9555], ["C", "2i", 0.44, 0.3846, 0.6378], ["C", "2i", 0.4474, 0.148, 0.3605], ["O", "2i", 0.1593, 0.3851, 0.0023], ["O", "2i", 0.172, 0.0747, 0.5176], ["O", "2i", 0.1794, 0.8692, 0.1383], ["O", "2i", 0.2315, 0.2353, 0.1295], ["O", "2i", 0.4053, 0.8715, 0.5886], ["N", "2i", 0.0603, 0.8337, 0.8078], ["N", "2i", 0.114, 0.7207, 0.8488], ["N", "2i", 0.1309, 0.4427, 0.3183], ["N", "2i", 0.233, 0.3607, 0.3899], ["H", "2i", 0.0429, 0.5335, 0.8739], ["H", "2i", 0.0692, 0.7656, 0.4408], ["H", "2i", 0.085, 0.7045, 0.2749], ["H", "2i", 0.1039, 0.3566, 0.6988], ["H", "2i", 0.0986, 0.0576, 0.7189], ["H", "2i", 0.2098, 0.1277, 0.9031], ["H", "2i", 0.2958, 0.6472, 0.6334], ["H", "2i", 0.3367, 0.0808, 0.7978], ["H", "2i", 0.3387, 0.5185, 0.8823], ["H", "2i", 0.3712, 0.3157, 0.6739], ["H", "2i", 0.3763, 0.6156, 0.0526], ["H", "2i", 0.5032, 0.8865, 0.9182], ["H", "2i", 0.4651, 0.6706, 0.3984], ["H", "2i", 0.4641, 0.3586, 0.023], ["H", "2i", 0.5172, 0.4709, 0.7279]], "relaxed_in": "r²SCAN+rVV10", "starting_structure": "a measured one from the Crystallography Open Database"}, "ground_state": {"method": "r²SCAN+rVV10", "program": "dft", "energy_above_hull_meV_per_atom": 241, "magnetic_order": "none"}, "notes_on_the_results": {"notes": ["By Löwdin's projections, Mn's d orbitals hold 5.86 electrons, and dxy + dx²−y² − (dxz + dyz)/2 − dz² is +0.17, with z along the axis of Vzz. These counts move charge from anions to cations, so they compare only between sites with like neighbours, and to about 0.03 electron. A positive imbalance makes Vzz more positive, but uneven p orbitals, which aren't counted, often outweigh it.", "Where the asymmetry is near 1, Vzz's sign and axis say little."]}, "run_times": {"this_property": ["r²SCAN+rVV10 single point with electric field gradients (80 atoms, 60 k-points): 73 s on 16 vCPUs (Intel Xeon).", "r²SCAN+rVV10 single point (80 atoms, 60 k-points): 68 s on 16 vCPUs (Intel Xeon).", "Together these used 38 vCPU-minutes."]}}